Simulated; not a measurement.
{"formula": "Sr2Mg5Ag4", "space_group": "Immm", "property": "plasma frequency and Fermi velocity", "method": {"name": "r²SCAN", "program": "The DFT code and BoltzTraP2 26.3.1", "known_error": "In our tests on 28 metals, its plasma frequencies missed the measured ones by 13% in the median and were mostly too high, most of all in the magnets Fe and FeSn, at 1.7 and 2.6 times the measured."}, "notes": ["BoltzTraP2 interpolated the bands from 2272 irreducible k-points. The sums over the Fermi surface are at 300 K, without spin–orbit coupling. The plasma frequency is Drude's, unscreened. All electrons are taken to have one mean free path λ, which isn't calculated. Correlations that make electrons heavier are left out."], "values": {"plasma_frequency_eV": 4.77, "rms_fermi_velocity_1e5_m_per_s": 6.74, "resistivity_times_mean_free_path_1e-16_ohm_m2": 15.5, "lowest_plasma_frequency_eV": 3.95, "highest_plasma_frequency_eV": 5.65, "resistivity_times_mean_free_path_along_best_axis_1e-16_ohm_m2": 11.8, "resistivity_times_mean_free_path_along_worst_axis_1e-16_ohm_m2": 20.8}, "structure": {"cell": {"a": 6.021, "b": 9.182, "c": 9.644}, "sites": [["Sr", "4i", 0, 0, 0.213], ["Mg", "2b", 0, 0.5, 0.5], ["Mg", "8n", 0.2486, 0.3075, 0], ["Ag", "8l", 0, 0.3385, 0.257]], "relaxed_in": "r²SCAN", "starting_structure": "a calculated one from the Alexandria database"}, "ground_state": {"method": "r²SCAN", "program": "dft", "energy_above_hull_meV_per_atom": 74, "magnetic_order": "none"}, "notes_on_the_results": {"notes": ["The plasma frequency is 5.65 eV along c, 4.56 along b and 3.95 along a, with a root mean square of 4.77. On their own k-mesh, these sums have 0.46 states per eV and atom at the Fermi level.", "The resistivity times λ is 11.8 × 10⁻¹⁶ Ω m² along c, 16.4 along b and 20.8 along a, with a harmonic mean of 15.5."]}, "run_times": {"this_property": ["r²SCAN single point with band energies, 10 runs (11 atoms, 180 k-points): from 11 s (bands at 54 k-points) to 29 s (bands at 1,136 k-points) on 16 vCPUs, summing to 3.5 min.", "BoltzTraP2, band interpolation and Boltzmann transport, 5 runs (11 atoms, 7 bands): from 5 s (54 irreducible k-points) to 33 s (2,272 irreducible k-points) on 4 vCPUs (AMD EPYC), summing to 63 s.", "Together these used 61 vCPU-minutes."]}}